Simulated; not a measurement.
{"step": "MoF6* + H* → MoF5* + HF*", "face": "hexagonal MoSi₂(10-11)", "about": "Part of a network of reactions for the thermal atomic layer deposition of MoSi2 on itself. The slab was cut from the crystal at rev-vdW-DF2's lattice (a = 4.612, c = 6.600 Å), and is 6.8 Å thick, with its lowest 45% of atoms held and Si outermost. In rev-vdW-DF2 it had the lowest surface energy, by only 0.7%, of 24 endings of 6 low-index faces that aren't polar, each in its smallest cell, at chemical potentials midway between those of the film's equilibria with its two neighbouring solids. In rev-vdW-DF2's tests of this slab with Cl, CO and an adatom, a finer k-mesh than the energies' moved an energy of adsorption by up to 0.02 eV (1.5%), a wider cell (where the site was the same) by 0.02 eV (1.3%), and more held layers by 0.03 eV (2.0%), where the percentages are of those energies' mean size. The solid MoSi2 of a cycle's reactions is the usual form, against which this one's static energy is +0.028 eV an atom in rev-vdW-DF2. The film is taken to be this form of the crystal, though it may grow in another, or be amorphous.", "method": "Plane-wave PAW DFT in our DFT code. rev-vdW-DF2 made the structures and vibrations, from starts that learned potentials proposed, and r²SCAN+rVV10, optB88-vdW and RPBE are single points on those structures. optB88-vdW is close kin to rev-vdW-DF2, so their agreement shows little, and RPBE has no dispersion, so it binds large fragments too weakly. A star marks what is adsorbed. Each fragment is alone in its cell on a clean face, where a film that grows is crowded and rough. Energies are electronic, with no zero-point energy unless they say so. The slab is Mo18Si42, with its lowest 27 atoms held, in a cell of 1.07 nm² by 25 Å, with a dipole correction. Its k-mesh is 2×2 shifted for structures and 3×3 for energies, which are extrapolated from a Gaussian smearing of 0.2 eV. Each energy had a search for lower electronic states. rev-vdW-DF2's also tested for a magnet, and the other methods have spin only where it found one. Wavenumbers are with the slab held still, so by the reduced mass the stretch of a bond to one of its atoms is too low, by up to about half where that atom is much the lighter. Reactants and products are each at their lowest found, and apart, from runs that aren't among those timed here. For a metal complex that any cycle doses, a whole silane, H2, O2, O3 and N2O, that is only among the forms in which it lands from the gas. Atoms count as bonded within 1.22 times the sum of their covalent radii plus 0.1 Å, and hollows of different stacking aren't told apart.", "search": "The learned potential PET-MAD began 36 scans and 80 guesses with the bonds half made, and refined the lowest. Another learned potential climbed from 32 copies of the lowest tops. DFT tried 1 of the lowest paths, and a lower one may exist. Moves between sites and conformers are taken to be faster than the step. One calculator jumped between all these structures, which is the likely cause of any warning on its trajectory's energy.", "known_errors": ["Against 15 barriers of small molecules on Ru, Rh, Ir and NiAl, derived from measurements (three are those of functionals that match molecular beams, one of them RPBE), the mean absolute error was 0.41 eV (46% of the mean size) in rev-vdW-DF2, 0.50 (55%) in r²SCAN+rVV10, 0.35 (39%) in optB88-vdW and 0.16 (18%) in RPBE. On average rev-vdW-DF2 put the 7 from the gas 0.56 eV (77%) too low, the 5 splittings on the surface 0.29 eV (31%) too low and the 3 recombinations 0.28 eV (22%) too high. In rev-vdW-DF2, 29 differences between them of over 0.2 eV (0.87 on average) were 58% off, and 86% had the right sign. So rev-vdW-DF2 missed our pass mark (0.2 eV and 25%, with differences under 50% off and 85% right in sign). RPBE met it. Trends between faces are barely tested. No measured case had a halogen, a precursor or a large ligand, or was on Mo or a silicide.", "In all 26 whole reactions that were checked against tabulated enthalpies (of metal halides, carbonyls and RuO₄), all four methods put the way from the gaseous precursor to the film too far uphill, by a mean 1.6 to 1.9 eV a molecule (47% to 57% of the mean size). Their spread doesn't show this error, and how it's shared among the steps is unknown.", "A random 162 steps were searched again on PET-MAD alone, about three times as hard and from another seed. In rev-vdW-DF2 its top was over 0.1 eV lower (about 14% of a typical barrier) in 24, and that much higher in 11. Only 10 of the lower ones were converged saddles that lead to the products, and those were at most 0.5 eV lower.", "As a test of the program alone, VASP made r²SCAN+rVV10 single points on the same structures for 1099 steps of smaller fragments without spin. Its barriers differed from our DFT code's by a mean 0.004 eV (0.6% of their mean size), and by at most 0.03."], "outcome": "On the lowest proposed path DFT couldn't converge this step's saddle, so the barrier is only an estimate, which may be too high or too low. The top is no stationary point: DFT relaxed it with its reacting coordinates held where PET-MAD's path was highest, and with springs on any other bond within the adsorbate that was about to part. ", "reaction_energy_eV": {"rev-vdW-DF2": 0.51, "r²SCAN+rVV10": 0.7, "optB88-vdW": 0.69, "RPBE": 0.72, "range": "0.21 eV, 32% of their mean size (0.19 eV without RPBE)", "signs": "agree"}, "in_rev-vdW-DF2": {"apart": {"MoF6*": "F to 1 Si (×2); F to 1 Mo", "H*": "H to 1 Mo and 1 Si", "MoF5*": "Mo to 2 Mo and 2 Si; F to 1 Si (×3); F to 1 Mo", "HF*": "no bond to the slab"}, "at_the_top": {"bonds_to_the_slab_Å": {"F7–Si(s)": [1.65], "H8–Mo(s)": [1.78], "H8–Si(s)": [1.8]}, "own_bonds_Å": {"Mo1–F2": 1.83, "Mo1–F3": 1.84, "Mo1–F4": 1.95, "Mo1–F5": 1.89, "Mo1–F6": 1.83}, "bader_charge_e": -1.51, "bader_charges_e": {"Mo1": 2.65, "F2": -0.56, "F3": -0.57, "F4": -0.67, "F5": -0.58, "F6": -0.54, "F7": -0.87, "H8": -0.36}, "work_function_eV": {"clean": 5.07, "with_it": 5.83}, "d_band_centre_of_the_bonded_atoms_when_clean_eV": -0.28, "moment_of_the_cell_μB": 1.23, "largest_move_of_a_slab_atom_Å": 0.2, "structure_Å": "Mo1 0.00 0.00 3.29; F2 -0.68 1.60 2.70; F3 1.45 -0.93 2.66; F4 -1.10 -0.91 1.97; F5 1.07 0.87 4.58; F6 -0.96 -0.85 4.60; F7 1.94 1.69 1.21; H8 3.10 2.54 -0.03; Si(s) 1.67 1.51 -0.41; Mo(s) 3.85 2.71 -1.63"}}, "notes": ["MoF6* is taken as it lands from the gas, with no full bond from its Mo to the slab. A form with one may be much lower, and may be the one in which it lands on another face."], "notes_on_the_results": {"doubts": ["MoF6* moves an atom of the slab by 1.3 Å, so it doesn't simply lie on the face as that was cut.", "MoF5* moves an atom of the slab by 1.09 Å, so it doesn't simply lie on the face as that was cut."]}, "run_times": ["a search for a fragment's poses with the learned potential PET-MAD (67 atoms): 687 s on 16 vCPUs (Intel Xeon).", "a search for a step's saddles with the learned potential PET-MAD (68 atoms): 3,027 s on 16 vCPUs (AMD EPYC).", "rev-vdW-DF2 search for a saddle and its ends in our DFT code, with the learned potential PET-MAD choosing the steps (68 atoms): 3,084 s on 16 vCPUs (AMD EPYC).", "rev-vdW-DF2 relaxation of a slab in our DFT code (60 atoms): 35 s on 16 vCPUs (Intel Xeon).", "rev-vdW-DF2 single point on a slab in our DFT code, with a search for lower electronic states, 3 runs (60 to 68 atoms): 21 to 159 s each on 16 vCPUs (AMD EPYC, Intel Xeon).", "r²SCAN+rVV10 single point on a slab in our DFT code, with a search for lower electronic states, 2 runs (60 to 68 atoms): 94 to 201 s each on 16 vCPUs (AMD EPYC, Intel Xeon).", "optB88-vdW single point on a slab in our DFT code, with a search for lower electronic states, 2 runs (60 to 68 atoms): 38 to 101 s each on 16 vCPUs (AMD EPYC, Intel Xeon).", "RPBE single point on a slab in our DFT code, with a search for lower electronic states, 2 runs (60 to 68 atoms): 33 to 130 s each on 16 vCPUs (Intel Xeon).", "searches for saddles and their ends with a learned potential, and not DFT (68 atoms): 36 s on one shared H100.", "rev-vdW-DF2 force constants of an adsorbate by finite differences in our DFT code, 2 runs (68 atoms): 706 to 721 s each on 16 vCPUs (Intel Xeon)."]}